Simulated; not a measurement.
{"formula": "KNOF2", "space_group": "Pnma", "property": "electric field gradients and quadrupole couplings", "method": {"name": "r²SCAN", "program": "dft", "known_error": "In our tests on 74 crystals, 83 quadrupole couplings of various elements lay typically 10% from the measured ones, and within 25% four times in five, though small ones can be far off."}, "notes": ["The gradients are for atoms at rest. Vzz is the tensor's principal value of largest size. A coupling is the size of eQVzz/h, for the isotope's tabulated quadrupole moment Q (Stone, IAEA, INDC(NDS)-0833, 2021).", "The remaining notes are on the crystal's structure and ground state.", "The gap in r²SCAN is typically 20 to 30% too narrow, by our tests."], "caution": "The crystal's structure or ground state is in some doubt; see the notes after the results.", "values": {"sites": {"K": {"Vzz_1e21_V_per_m2": -1.12, "asymmetry": 0.63, "isotope": "39K", "quadrupole_coupling_size_MHz": 1.63, "highest_NQR_line_MHz": 0.866}, "N": {"Vzz_1e21_V_per_m2": -12.7, "asymmetry": 0.0, "Vzz_axis": "towards a neighbouring O", "isotope": "14N", "quadrupole_coupling_size_MHz": 6.25, "highest_NQR_line_MHz": 4.7}, "O": {"Vzz_1e21_V_per_m2": 2.73, "asymmetry": 0.0, "isotope": "17O", "quadrupole_coupling_size_MHz": 1.69, "highest_NQR_line_MHz": 0.507}, "F": {"Vzz_1e21_V_per_m2": 10.5, "asymmetry": 0.12}}}, "structure": {"cell": {"a": 6.838, "b": 6.279, "c": 7.309}, "sites": [["K", "4c", 0.1152, 0.25, 0.1172], ["N", "4c", 0.0191, 0.25, 0.7117], ["O", "4c", 0.0485, 0.25, 0.5628], ["F", "8d", 0.1739, 0.0186, 0.8156]], "relaxed_in": "r²SCAN", "starting_structure": "a calculated one from the Materials Project"}, "ground_state": {"method": "r²SCAN", "program": "dft", "energy_above_hull_meV_per_atom": 0, "magnetic_order": "none"}, "notes_on_the_results": {"notes": ["Among the atoms of N, Vzz lies along 2 different directions.", "By Löwdin's projections, N's p orbital along the axis of Vzz holds 1.17 electrons, and the two across it 0.85 each on average. These counts move charge from anions to cations, so they compare only between sites with like neighbours, and to about 0.03 electron. In our tests such counts followed large changes of a gradient, but not always those of about 10%.", "The remaining notes are on the crystal's structure and ground state.", "The crystal's relaxation moved far from the starting structure."]}, "run_times": {"this_property": ["r²SCAN single point with electric field gradients (20 atoms, 128 k-points): 24 s on 4 vCPUs (AMD EPYC).", "r²SCAN single point (20 atoms, 128 k-points): 48 s on 4 vCPUs (AMD EPYC).", "Together these used 4.8 vCPU-minutes."]}}